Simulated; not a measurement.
{"formula": "Ba4As", "space_group": "Fdd2", "property": "Bader charges", "method": {"name": "r²SCAN+rVV10, with Bader's analysis of the density", "program": "our DFT code", "known_error": "In our tests on over 100 crystals, our DFT code's and VASP's mean charges of an element differed by 0.01 e in the median, and by about 0.3 e at most, in perchlorates, where our DFT code's match a calculation with all the electrons."}, "notes": ["Sites are numbered by element in the order of the structure's list, and are given only where an element's atoms differ by 0.05 e or more.", "A Bader charge is not an oxidation state: in a salt it's usually smaller, and in an alloy it also counts how the atoms share the space.", "Our own script averages the atoms' charges, and gives any maximum of the density on a bond between two like atoms of a non-metal or metalloid to those atoms.", "Electrons between the atoms, as in an electride, count as an atom's unless the density has a maximum there."], "caution": "The crystal's structure or ground state is in some doubt; see the notes after the results.", "structure": {"cell": {"a": 15.373, "b": 15.609, "c": 9.225}, "sites": [["Ba", "16b", 0.1284, 0.091, 0.012], ["Ba", "16b", 0.1194, 0.0861, 0.5], ["As", "8a", 0, 0, 0.2358]], "relaxed_in": "r²SCAN+rVV10", "starting_structure": "a calculated one from the Alexandria database"}, "values": {"mean_charges_e": {"Ba": 0.53, "As": -1.99}, "charges_of_unlike_sites_e": {"Ba1": 0.18, "Ba2": 0.89}, "mean_basin_volumes_Å3": {"Ba": 55.3, "As": 50.9}, "electrons_outside_the_atoms_per_formula_unit": 0.15}, "ground_state": {"method": "r²SCAN+rVV10", "program": "our DFT code", "energy_above_hull_meV_per_atom": 60, "magnetic_order": "ferromagnetic", "kind_of_order_is_decided_in_this_method": false}, "notes_on_the_results": {"notes": ["The density has maxima away from the nuclei, whose 0.15 electrons per formula unit belong to no atom.", "The remaining notes are on the crystal's structure and ground state.", "DFT often gives a metal weak moments that the real one lacks, so this one's may not be real.", "The ground state's bands, in r²SCAN+rVV10, touch or overlap only slightly, and that functional can close a real gap."]}, "run_times": {"this_property": ["Our DFT code, r²SCAN+rVV10 single point with Bader charges (10 atoms, 192 k-points, spin-polarised): 8.1 min on 16 vCPUs (AMD EPYC)."]}}